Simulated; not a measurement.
{"formula": "Cr3GaN", "space_group": "P-4m2", "property": "surface energy and work function", "of": {"face": "(1 0 0)", "terminations": ["Cr2N, with CrGa at 1.99 Å beneath it as cut", "CrGa, with Cr2N at 1.99 Å beneath it as cut"]}, "method": {"name": "r²SCAN on a slab", "program": "dft", "known_error": "In our r²SCAN tests on four faces of Fe and Ni, work functions were 0.25 to 1.0 eV too low, and Fe's mean surface energy matched measurement; other magnets' are untested."}, "notes": ["The slab was started in the crystal's magnetic order, and no other was tried at the face.", "The surface stress is rough: in our test on one face of a metal, it went from 0.8 to 1.9 N/m with the mesh and the thickness.", "The moments are sizes, for each element's outermost atoms, however deep those lie. Each is within a sphere whose radius is about 0.4 of its atom's shortest bond, so a change in that bond at the face changes the value by that alone.", "The cut breaks 25.4 Cr–Cr (2.66 to 2.97 Å), 25.4 Cr–Ga (2.66 to 2.97 Å) and 6.3 Cr–N (2.00 Å) bonds per nm², for the two new faces together.", "The slab's two sides differ, so its energy and stress are their means, and any pair of numbers is in the order of the terminations.", "The slab is bare and stoichiometric. A learned potential (PET-OMat) chose its cut and starting positions, from which r²SCAN relaxed it, with its middle held. A reconstruction may have been missed, and no other thickness was tried.", "The remaining notes are on the crystal's structure and ground state.", "A non-collinear magnetic order, of which none was calculated, may be lower.", "r²SCAN can give a metal moments that are too large, or that the real one lacks, and can choose the wrong order."], "values": {"mean_surface_energy_J_per_m2": 1.45, "work_function_eV": [3.92, 4.32], "mean_tensile_surface_stress_averaged_over_directions_N_per_m": 1.8, "outer_atoms_move_out_from_slab_middle_A": [{"Cr": -0.08, "N": 0.06}, {"Cr": 0.06, "Ga": 0.02}], "moment_within_spheres_of_topmost_atoms_μB": [{"Cr": 2.64}, {"Cr": 3.04}], "their_moment_within_spheres_in_the_crystal_μB": [{"Cr": 2.42}, {"Cr": 2.4}]}, "structure": {"cell": {"a": 3.977, "c": 3.963}, "sites": [["Cr", "1a", 0, 0, 0], ["Cr", "2g", 0, 0.5, 0.4449], ["Ga", "1b", 0.5, 0.5, 0], ["N", "1d", 0, 0, 0.5]], "relaxed_in": "r²SCAN", "starting_structure": "a calculated one from the Materials Project", "slab": {"atoms": 30, "thickness_A": 11.9, "surface_cell": {"a": 3.98, "b": 7.93, "gamma": 90.0}}}, "ground_state": {"method": "r²SCAN", "program": "dft", "energy_above_hull_meV_per_atom": 45, "magnetic_order": "antiferromagnetic"}, "notes_on_the_results": {"notes": ["The remaining notes are on the crystal's structure and ground state.", "The crystal's relaxation began in space group Pm-3m with 5 atoms in the primitive cell, and didn't keep that symmetry."]}, "run_times": {"this_property": ["The learned potential PET-OMat, first guess at the structure, which DFT may not use (10 atoms): 8 s on 4 vCPUs (AMD EPYC).", "The learned potential PET-OMat, screening and relaxations of candidate slabs, 3 runs (at most 96 atoms): from 50 s (1 face) to 3.4 min (12 faces) on 16 vCPUs, summing to 5.2 min.", "r²SCAN relaxation in a fixed cell, 4 runs (spin-polarised, cell with vacuum): from 62 s (30 atoms, 50 k-points, 7 steps) to 5.7 min (40 atoms, 35 k-points, 12 steps) on 16 vCPUs (AMD EPYC), summing to 9.9 min.", "r²SCAN single point, 7 runs (spin-polarised): from 19 s (10 atoms, 1,764 k-points) to 2.9 min (40 atoms, 70 k-points, cell with vacuum) on 16 vCPUs (AMD EPYC), summing to 8.8 min.", "Together these used 6.4 vCPU-hours.", "These runs were for 4 cuts of its faces together."]}}